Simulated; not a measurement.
{"formula": "Ba3Zn3In2", "space_group": "Cmcm", "property": "magnetic ground state among collinear orders", "method": {"name": "r²SCAN", "program": "dft", "known_error": "On metals with no moment on V to Ni or in an f shell in our tests, it told rightly whether a magnet has a net moment or is an antiferromagnet in 4 of 7, gave moments to 7 of 18 that have no magnetic order, and made weak magnets' moments several times too large. Its competing phases and elements may have used any of our builds. Put on one zero, their energies agreed within 0.13 meV per atom in nine of ten, but about one magnetic run in fifty ended in another state."}, "notes": ["The moments are spins alone, and a site's is that within a sphere whose radius is about 0.4 of its atom's shortest bond.", "A label such as Ba1 counts that element's sites, in the structure's order."], "caution": "Some of these results are doubtful; see the notes after them.", "structure": {"cell": {"a": 5.092, "b": 11.85, "c": 16.538}, "sites": [["Ba", "4c", 0, 0.0847, 0.25], ["Ba", "8f", 0, 0.396, 0.1015], ["Zn", "4c", 0, 0.7841, 0.25], ["Zn", "8f", 0, 0.1106, 0.0345], ["In", "8f", 0, 0.3028, 0.5979]], "relaxed_in": "r²SCAN", "starting_structure": "a calculated one from the Alexandria database"}, "values": {"magnetic_order": "antiferromagnetic", "kind_of_order_is_decided_in_this_method": true, "net_moment_μB_per_formula_unit": 0.0, "site_moments_μB": {"Ba1": [0.01, -0.01], "Ba2": [0.02, -0.02], "Zn1": [0.04, -0.04], "Zn2": [0.01, -0.01]}, "list_of_orders": [{"order": "an opposed order", "energy_meV_per_magnetic_atom": -8.0}, {"order": "the ground state's order (spins opposed in none of the Zn1–Zn1 pairs at 5.09 Å and all at 6.45 Å)", "energy_meV_per_magnetic_atom": -6.9}, {"order": "parallel spins", "energy_meV_per_magnetic_atom": 0}, {"order": "spins opposed in all of the Zn1–Zn1 pairs at 5.09 Å and half at 6.45 Å", "energy_meV_per_magnetic_atom": 5.1}]}, "ground_state": {"method": "r²SCAN", "program": "dft", "energy_above_hull_meV_per_atom": 62}, "notes_on_the_results": {"notes": ["By their coarse meshes of k-points, the list's energies can be several meV off.", "Spins are parallel out to 5.09 Å, and opposed in all of the Zn1–Zn1 pairs at 6.45 Å and in all at 8.69 Å. Each spin is spread over several atoms or lies between them. The spin density's absolute value adds up to 0.60 μB per formula unit, and the moments within atomic spheres, without their signs, to 0.11. The state that counts as parallel spins has a net moment of 0.50 μB per formula unit. DFT often gives a metal weak moments that the real one lacks, so this one's may not be real.", "This is the lowest state found from 17 collinear starts. The list's distances and energies, per magnetic atom, are from rougher runs with fewer k-points, on the structure relaxed from parallel spins. With the full k-points, and relaxed only where that promised a gain, this state lies 5.0 meV per magnetic atom below parallel spins. Relaxing this order promised next to no gain, so its structure is the one to which the parallel start relaxed. Most of the moment lies outside the spheres of the atoms that count as magnetic, so these energies aren't couplings between those atoms' spins. The list leaves out the starts that lost their opposed spins, or that were compared only on other k-points. With the full k-points, the start that is lowest in the list ends 5.1 meV per magnetic atom above this order, before either is relaxed. On the structure relaxed from parallel spins, this order lies 5.0 meV per magnetic atom below them with the full k-points, and 6.0 below them with a finer mesh. The atoms that count as magnetic here are 1/3 of the Zn."]}}